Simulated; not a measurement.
{"formula": "Ca2Ir3Al9", "space_group": "Cmcm", "property": "surface energy and work function", "of": {"face": "(1 0 0)", "termination": "CaIrAl2, with Al at 0.79 Å beneath it as cut"}, "method": {"name": "r²SCAN on a slab", "program": "dft", "known_error": "In our r²SCAN tests, work functions were 0.2 eV too low on average and up to 0.7 (37 faces of 16 crystals), and five elements' mean surface energies within 21% of measurement; compounds' are untested."}, "notes": ["The surface stress is rough: in our test on one face of a metal, it went from 0.8 to 1.9 N/m with the mesh and the thickness.", "The cut breaks 16.5 Ca–Al (3.09 to 3.13 Å), 11.0 Ir–Al (2.55 Å) and 5.5 Al–Al (2.83 Å) bonds per nm², for the two new faces together.", "The slab is bare and stoichiometric. A learned potential (PET-OMat) chose its cut and starting positions, from which r²SCAN relaxed it. A reconstruction may have been missed, and no other thickness was tried.", "The values leave out spin–orbit coupling."], "values": {"surface_energy_J_per_m2": 1.54, "work_function_eV": 3.82, "tensile_surface_stress_averaged_over_directions_N_per_m": 1.7, "outer_atoms_move_out_from_slab_middle_A": {"Ca": 0.41, "Al": -0.05, "Ir": -0.16}}, "structure": {"cell": {"a": 12.945, "b": 7.586, "c": 9.606}, "sites": [["Ca", "8g", 0.161, 0.167, 0.25], ["Ir", "4a", 0, 0, 0], ["Ir", "8e", 0.3285, 0, 0], ["Al", "4c", 0, 0.8692, 0.25], ["Al", "8f", 0, 0.3345, 0.0438], ["Al", "8g", 0.1056, 0.5588, 0.25], ["Al", "16h", 0.1665, 0.1687, 0.5697]], "relaxed_in": "r²SCAN", "starting_structure": "a measured one from the Crystallography Open Database", "slab": {"atoms": 56, "thickness_A": 12.9, "surface_cell": {"a": 7.59, "b": 9.61, "gamma": 90.0}}}, "ground_state": {"method": "r²SCAN", "program": "dft", "energy_above_hull_meV_per_atom": 0, "magnetic_order": "none"}, "run_times": {"this_property": ["The learned potential PET-OMat, first guess at the structure, which DFT may not use (28 atoms): 10 s on 4 vCPUs (Intel Xeon).", "The learned potential PET-OMat, screening and relaxations of candidate slabs, 4 runs: from 1.7 min (at most 112 atoms, 1 face) to 7.6 min (at most 112 atoms, 12 faces) on 16 vCPUs (AMD EPYC), summing to 14 min.", "r²SCAN relaxation in a fixed cell, 3 runs (56 atoms, cell with vacuum): from 35 s (20 k-points, 4 steps) to 64 s (25 k-points, 6 steps) on 16 vCPUs (AMD EPYC), summing to 2.5 min.", "r²SCAN single point (56 atoms, 64 k-points, cell with vacuum): 6 s on one H100 GPU.", "r²SCAN single point, 3 runs: from 18 s (28 atoms, 448 k-points) to 76 s (56 atoms, 48 k-points, cell with vacuum) on 16 vCPUs (AMD EPYC), summing to 2.2 min.", "r²SCAN single point, 2 runs: 2.5 min (56 atoms, 48 k-points, cell with vacuum) and 4.4 min (28 atoms, 528 k-points) on 4 vCPUs.", "Together these used 5.4 vCPU-hours and 6 s of an H100.", "These runs were for 3 cuts of its faces together."]}}